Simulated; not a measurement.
{"formula": "Pt2CuIn", "space_group": "P4/mmm", "property": "relaxed structure and formation energy", "method": {"name": "r²SCAN", "program": "our DFT code", "known_error": "On alloys and other crystals with few anions or none in our tests, it missed measured formation enthalpies by 0.05 eV per atom and volumes by 1.5% on average."}, "notes": ["A learned potential took the relaxation's first steps, and DFT finished it. No distortion of lower symmetry was looked for, except any that an order of spins or orbitals brings, so the crystal may be unstable against one.", "The values with spin–orbit coupling rest on a further run, with no atom moved. All the others leave it out. In our tests on six compounds, our DFT code and VASP differed by 0.01 eV per atom on average in the coupling's effect on the formation energy.", "The hull is built from a list of measured and predicted phases of these elements, in the same method. Most of those were relaxed by a learned potential and then loosely by DFT, which in a few left the potential's cell as it was.", "In our tests the cohesive energies of 22 transition metals missed by 0.4 eV per atom on average, and a compound carries its elements' errors in proportion.", "The states at the Fermi level are averaged over about 0.1 eV.", "The formation energy is relative to fcc Pt, fcc Cu and tetragonal In.", "A real form can lie above another if it is made at high pressure or temperature. DFT can also misrank two forms, as r²SCAN puts rutile above anatase, and hcp Co above bcc."], "structure": {"cell": {"a": 4.041, "c": 3.775}, "sites": [["Pt", "2e", 0, 0.5, 0.5], ["Cu", "1a", 0, 0, 0], ["In", "1c", 0.5, 0.5, 0]], "relaxed_in": "r²SCAN", "before_relaxation": {"source": "a calculated one from the Materials Project", "space_group": "P4/mmm", "cell": {"a": 4.048, "c": 3.777}, "sites": [["Pt", "2e", 0, 0.5, 0.5], ["Cu", "1a", 0, 0, 0], ["In", "1c", 0.5, 0.5, 0]]}}, "values": {"formation_energy_eV_per_atom": -0.431, "energy_above_hull_meV_per_atom": 9, "cohesive_energy_eV_per_atom": 4.84, "band_gap_eV": 0.0, "states_at_fermi_level_per_eV_per_atom": 0.26, "unenhanced_sommerfeld_coefficient_mJ_per_K2_per_mol_of_atoms": 0.6, "density_g_per_cm3": 15.31, "volume_Å3_per_atom": 15.41, "magnetic_order": "none", "formation_energy_with_spin_orbit_eV_per_atom": -0.401, "band_gap_with_spin_orbit_eV": 0.0, "states_at_fermi_level_with_spin_orbit_per_eV_per_atom": 0.27, "dimensions_of_bonding": 3, "is_polar": false, "nearest_neighbours_Å": {"Pt–Cu": 2.77, "Pt–In": 2.77}, "neighbours": {"Pt": "4 Cu at 2.77 Å, 4 In at 2.77 Å and 4 Pt at 2.86 Å [cuboctahedron]", "Cu": "8 Pt at 2.77 Å and 4 In at 2.86 Å [cuboctahedron]", "In": "8 Pt at 2.77 Å and 4 Cu at 2.86 Å [cuboctahedron]"}, "shortest_distances_of_other_pairs_Å": {"Cu–Cu": 3.77, "In–In": 3.77}, "lowest_mixture_of_other_formulas": [{"formula": "Pt3In2", "space_group": "P6_3/mmc", "share_of_atoms": 0.625, "formation_energy_eV_per_atom": -0.583, "structure_is_from": "the Materials Project"}, {"formula": "PtCu3", "space_group": "Pm-3m", "share_of_atoms": 0.25, "formation_energy_eV_per_atom": -0.158, "structure_is_from": "the Materials Project"}, {"formula": "PtCu", "space_group": "R-3m", "share_of_atoms": 0.125, "formation_energy_eV_per_atom": -0.184, "structure_is_from": "the Materials Project"}], "energy_above_that_mixture_meV_per_atom": -4}, "notes_on_the_results": {"notes": ["The crystal lies 9 meV per atom above another structure of this formula, one from OQMD in space group I4/mmm. That structure has a formation energy of −0.440 eV per atom and 15.4 Å³ per atom, and is listed with 4 atoms in its primitive cell. On its own mesh of k-points, that structure's gap is zero in r²SCAN.", "The relaxed crystal is itself among the listed phases, one from the Materials Project, and the Materials Project or the COD lists a sample in its space group.", "No lower state came from starting with parallel spins.", "Its electrons could fill whole bands, but these overlap the next by at least 1.28 eV."]}, "run_times": {"relaxation_and_ground_state": ["Our DFT code, r²SCAN single point, 4 runs (4 atoms): from 4 s (490 k-points, light settings) to 25 s (490 k-points, spin-polarised, light settings) on 4 vCPUs (AMD EPYC), summing to 55 s.", "Our DFT code, r²SCAN relaxation (4 atoms, 588 k-points, 5 steps): 20 s on 4 vCPUs (AMD EPYC).", "Our DFT code, r²SCAN relaxation (4 atoms, 3,528 k-points, 5 steps): 32 s on 16 vCPUs (AMD EPYC).", "Our DFT code, r²SCAN single point with band energies (4 atoms, 686 k-points, bands at 295 k-points): 13 s on 4 vCPUs (AMD EPYC).", "Our DFT code, r²SCAN single point with density of states (4 atoms, 2,304 k-points): 17 s on 4 vCPUs (AMD EPYC).", "Our DFT code, r²SCAN+SOC single point with density of states (4 atoms, 2,304 k-points): 68 s on 16 vCPUs (AMD EPYC).", "Together these used 34 vCPU-minutes."]}}